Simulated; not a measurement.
{"formula": "C10H14Cu2I2N4Se2", "space_group": "P2_1/c", "property": "self-trapping of a carrier as a small polaron", "of": {"carrier": "hole"}, "method": {"name": "r²SCAN+rVV10 supercell at one k-point, searched from several distortions in PBEsol, with the carrier's self-interaction avoided by taking its energy from an orbital of the distorted, neutral cell and its forces from a run with a twentieth of it", "program": "VASP 6.6.1, with our DFT code for the permittivities", "known_error": "In 34 cases in oxides and halides, of which only three were free holes, it agreed with measurement on whether a carrier traps itself."}, "notes": ["A starting distortion around a single atom was calculated for Cu, Se and I, and for no other element.", "Only a few of the crystal's bonds and sites were distorted, so a trap elsewhere isn't ruled out.", "The values leave out spin–orbit coupling.", "The remaining notes are on the crystal's structure and ground state.", "r²SCAN binds monovalent Cu in halides too weakly against divalent Cu and the metal, by 0.3 to 0.5 eV for each Cu atom in our tests against measurement. So it makes the real CuCl, CuBr and CuI unstable, and halides with less Cu too stable.", "r²SCAN+rVV10 puts Cu's and Ag's filled d levels too high, so such a compound's gap is typically 0.6 to 1.1 eV too narrow, and can close."], "values": {"trapping_energy_eV": 0.0}, "structure": {"cell": {"a": 9.788, "b": 10.547, "c": 7.909, "beta": 102.94}, "sites": [["Cu", "4e", 0.0642, 0.1213, 0.0348], ["C", "4e", 0.0485, 0.5316, 0.9493], ["C", "4e", 0.2384, 0.1262, 0.4576], ["C", "4e", 0.295, 0.5443, 0.1259], ["C", "4e", 0.4098, 0.0313, 0.6495], ["C", "4e", 0.4634, 0.2432, 0.5334], ["N", "4e", 0.1905, 0.0152, 0.5072], ["N", "4e", 0.3733, 0.1358, 0.5443], ["H", "4e", 0.0135, 0.5117, 0.8108], ["H", "4e", 0.0518, 0.634, 0.9702], ["H", "4e", 0.2768, 0.634, 0.182], ["H", "4e", 0.4188, 0.171, 0.0765], ["H", "4e", 0.4331, 0.7234, 0.8864], ["H", "4e", 0.4719, 0.243, 0.8996], ["H", "4e", 0.5136, 0.0214, 0.7307], ["Se", "4e", 0.1381, 0.2454, 0.3057], ["I", "4e", 0.209, 0.591, 0.5619]], "relaxed_in": "r²SCAN+rVV10", "starting_structure": "a measured one from the Crystallography Open Database"}, "ground_state": {"method": "r²SCAN+rVV10", "program": "our DFT code", "energy_above_hull_meV_per_atom": 210, "magnetic_order": "none"}, "notes_on_the_results": {"notes": ["The supercell has 136 atoms, and its images lie 11.1 Å apart. In that cell, at one mean-value k-point, away from Γ, VASP relaxed six starting distortions with PBEsol, in which none bound the hole, and then the likeliest of them with r²SCAN+rVV10. In r²SCAN+rVV10, at that k-point, the undistorted cell's highest filled orbital is 63% on Cu, 18% on Se and 13% on I, counting only what lies within spheres about the atoms.", "No self-trapped hole was found. From the likeliest starting structure it spread too far to count as localised in both functionals, even when the forces that it exerts on the atoms were artificially increased. So the trapping energy is given as 0. A large polaron, wider than the cell, isn't ruled out."]}, "run_times": {"this_property": ["Our DFT code, r²SCAN single point, 2 runs (68 atoms): 11 s (12 k-points) and 23 s (48 k-points) on 16 vCPUs (AMD EPYC).", "Our DFT code, r²SCAN single point with band energies, 3 runs (68 atoms, 12 k-points): from 15 s (bands at 17 k-points) to 41 s (bands at 63 k-points) on 16 vCPUs (AMD EPYC), summing to 75 s.", "Our DFT code, r²SCAN DFPT Γ-point phonons, permittivity and Born charges with their ground state (68 atoms, 24 k-points, further k-points of its own for the field's response): 7.0 min on 16 vCPUs (AMD EPYC).", "pydefect, finite-size charge corrections: 3 s on 4 vCPUs (AMD EPYC)."]}}